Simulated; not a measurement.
{"material": "amorphous Hf₅₀Ba₂₄Si₁₈Zr₈ oxynitride with 22% N", "nominal_atomic_percent": {"Ba": 9.28, "Hf": 19.34, "N": 13.49, "O": 47.83, "Si": 6.96, "Zr": 3.09}, "how_its_cells_were_made": "The learned potential PET-MAD-S 1.6 cooled 6 melts of about 101 atoms (starting temperature 4400 to 4500 K) at 97 to 99 K/ps, with its pressure corrected to DFT's, to 45% of their starting temperature, and then to 300 K in a few ps. VASP, in r²SCAN+rVV10 without spin, then relaxed each glass's atoms and volume at 0 K. Springs kept the hot anions from pairing. So fast a quench leaves more disorder than a real glass has, and the composition may really crystallise or unmix.", "cell": "Number 5 of 6. One cell's values scatter about the glass's.", "atoms_in_the_cell": {"Ba": 10, "Hf": 20, "N": 14, "O": 49, "Si": 7, "Zr": 3}, "structure": {"method": "A learned potential's quench, last relaxed in r²SCAN+rVV10 by our DFT code.", "cubic_cell_side_angstrom": 11.592, "positions_angstrom": {"Ba": [[0.06, 9.76, 10.95], [7.78, 2.35, 0.06], [4.38, 0.84, 10.17], [8.57, 2.83, 3.92], [4.09, 8.54, 1.86], [8.55, 7.62, 8.15], [6.81, 6.43, 3.97], [2.51, 7.52, 8.86], [2.59, 3.34, 7.51], [3.6, 10.75, 5.64]], "Hf": [[6.98, 10.08, 0.09], [10.43, 0.06, 5.74], [0.64, 7.21, 2.04], [6.03, 2.13, 6.96], [10.82, 4.56, 9.81], [9.6, 11.54, 1.93], [0.72, 2.14, 4.0], [11.07, 5.77, 4.9], [7.79, 5.87, 0.25], [5.47, 9.45, 8.81], [3.31, 1.32, 1.82], [8.38, 11.51, 8.64], [7.42, 10.31, 5.72], [5.01, 4.51, 0.35], [2.13, 4.56, 3.06], [0.43, 1.77, 0.43], [5.52, 4.97, 8.74], [6.03, 11.54, 2.62], [10.0, 8.68, 4.8], [1.88, 5.29, 11.44]], "N": [[4.28, 1.74, 6.12], [11.19, 7.46, 6.02], [5.16, 9.14, 10.92], [0.23, 10.03, 5.23], [5.14, 3.03, 8.55], [8.98, 1.56, 9.53], [10.4, 7.03, 3.35], [6.44, 3.32, 5.36], [9.47, 9.88, 6.64], [11.32, 2.88, 8.54], [9.99, 9.62, 2.86], [0.43, 9.23, 8.04], [10.59, 0.22, 7.86], [6.51, 4.88, 10.49]], "O": [[2.31, 0.89, 0.16], [9.3, 3.2, 6.66], [0.69, 5.85, 9.8], [7.88, 0.84, 2.48], [6.79, 10.77, 9.64], [8.23, 7.35, 1.73], [9.42, 4.95, 11.2], [8.63, 0.28, 5.06], [5.94, 10.87, 4.53], [10.89, 0.65, 3.74], [6.21, 0.25, 0.45], [7.05, 0.34, 7.19], [8.01, 8.56, 4.82], [10.71, 7.9, 0.89], [7.19, 5.13, 7.49], [0.8, 5.28, 1.63], [3.94, 5.04, 4.1], [3.62, 5.05, 10.34], [1.51, 6.26, 4.04], [10.18, 1.86, 1.24], [2.0, 0.47, 3.56], [9.58, 9.82, 9.27], [6.6, 9.16, 7.21], [4.5, 2.59, 0.53], [0.11, 11.36, 1.38], [11.48, 3.94, 3.79], [3.9, 10.32, 8.27], [8.94, 10.66, 0.31], [2.35, 3.14, 4.61], [9.64, 5.22, 8.24], [2.23, 8.23, 6.24], [4.6, 7.78, 4.57], [1.84, 7.28, 0.31], [0.15, 4.5, 6.44], [9.05, 5.48, 5.57], [11.55, 0.83, 10.32], [3.79, 5.76, 7.13], [1.6, 8.88, 2.66], [1.6, 2.61, 2.11], [7.41, 7.68, 10.72], [5.39, 6.68, 0.48], [6.83, 4.66, 1.58], [4.07, 11.12, 2.08], [0.61, 3.6, 11.12], [6.52, 9.7, 1.98], [11.49, 1.94, 5.93], [5.3, 7.25, 9.17], [4.98, 1.8, 3.01], [3.3, 4.94, 1.45]], "Si": [[8.68, 4.72, 6.99], [10.96, 3.18, 6.92], [0.67, 8.73, 6.41], [10.63, 1.42, 9.1], [10.58, 10.08, 7.97], [9.64, 8.05, 2.14], [5.74, 7.57, 10.76]], "Zr": [[0.68, 10.54, 3.18], [4.64, 3.03, 4.56], [3.32, 6.63, 5.35]]}}, "density": {"method": "The volume that VASP's r²SCAN+rVV10 gave after the learned potential's quench.", "known_error": "It was 4% from the measured density (root mean square) in 45 oxide glasses and dense films.", "g_per_cm3": 6.82}, "thermal_conductivity": {"method": "Calculated by the harmonic theory of Allen and Feldman, in r²SCAN+rVV10 without spin, by our plane-wave PAW DFT code. That relaxed the cell's atoms again at its volume, to 0.003 eV/Å, and found its force constants by perturbation theory, at 500 eV and Γ. They were interpolated to 4×4×4 wavevectors, with the long-ranged forces of the Born charges. A mode's diffusivity sums its couplings to the others by the heat flux, and we gave that sum's delta function a Gaussian's standard deviation of 1 meV, which is four spacings of the lower half of the modes. The modes have Bose–Einstein statistics, and the structure is frozen at every temperature. Anharmonicity, the long free paths of sound waves, any electrons' heat and a film's interfaces are left out.", "known_error": "It usually reads low, and it failed its check on films. For about 55 bulk oxide glasses at room temperature, it gave a median 0.8 of the measured value, and 0.65 to 1.1 for eight in ten. About a quarter of those were measured as diffusivities, which we multiplied by our own heat capacities. For 19 oxide and nitride films the median was 0.8 too, but that range was 0.5 to 1.6, and it predicted the changes between one laboratory's films no better than assuming none. In–Zn and In–Ga–Zn oxides read 0.45 to 0.75, and no oxide of Hf or Zr could be checked. Other temperatures are nearly unchecked, and the cold values can be much lower still, as Si₃N₄'s was at 100 K.", "at_300_k_w_per_m_k": 0.537, "along_x_y_and_z_at_300_k_w_per_m_k": [0.527, 0.539, 0.547], "by_temperature_w_per_m_k": {"100 K": 0.296, "150 K": 0.385, "200 K": 0.452, "250 K": 0.502, "300 K": 0.537, "400 K": 0.583, "500 K": 0.609, "600 K": 0.624}}, "dielectric_response": {"method": "Perturbation theory in r²SCAN+rVV10 by our DFT code, on a shifted 2×2×2 mesh, with the ions' part from the harmonic modes at Γ. One soft mode can dominate that part in a cell.", "known_error": "These weren't themselves checked against measurements. In 356 oxide cells both constants were a median 2% above those of a method in VASP, whose static constant erred by about 25% against measured oxides. That one was 1.6 to 1.8 times too high for five of nine films with much La or Zr, and only 0.4 to 0.6 of the four highest measured constants, those of Nb₂O₅, SrTa₂O₆, LaLuO₃ and a bismuth borate.", "electronic_dielectric_constant": 4.02, "static_dielectric_constant": 14.9, "mean_born_charges_e": {"Ba": 2.79, "Hf": 4.52, "N": -2.67, "O": -2.36, "Si": 3.15, "Zr": 4.23}}, "run_times": ["r²SCAN+rVV10 relaxation, perturbation theory with a field and Allen–Feldman sums in our DFT code (103 atoms): 865 s on 16 vCPUs (AMD EPYC)."]}